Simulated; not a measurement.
{"formula": "Ti3GaC2", "space_group": "P6_3/mmc", "property": "Raman spectrum", "method": {"name": "harmonic modes at Γ, from force constants by perturbation theory in r²SCAN", "program": "The DFT code, with our own scripts for the modes and their symmetries", "known_error": "In our tests on 8 metals, half of 23 measured Raman lines were met within 2.1%, but three were 13 to 15% off."}, "notes": ["The lines' areas aren't calculated.", "The k-points can move a metal's low modes far: in our tests a denser mesh raised one by half in one metal, and made a large imaginary one real in another."], "caution": "Some of these results are doubtful; see the notes after them.", "structure": {"cell": {"a": 3.078, "c": 18.247}, "sites": [["Ti", "2a", 0, 0, 0], ["Ti", "4f", "1/3", "2/3", 0.1296], ["Ga", "2b", 0, 0, 0.25], ["C", "4f", "1/3", "2/3", 0.5709]], "relaxed_in": "r²SCAN", "starting_structure": "a calculated one from the Materials Cloud three-dimensional crystals database, as copied in the data set Massive Atomic Diversity"}, "values": {"lines_allowed_by_symmetry": 7, "strongest_line_cm-1": null, "strongest_line_percent_of_area": null, "strongest_line_efficiency_1e-9_per_cm_per_sr": null, "total_efficiency_1e-9_per_cm_per_sr": null, "lines": [{"frequency_cm-1": 87, "symmetry": "E2g", "kinetic_energy_and_motion": "Ga 92%"}, {"frequency_cm-1": 181, "symmetry": "E2g", "kinetic_energy_and_motion": "Ti 84%"}, {"frequency_cm-1": 182, "symmetry": "E1g", "kinetic_energy_and_motion": "Ti 92%"}, {"frequency_cm-1": 273, "symmetry": "A1g", "kinetic_energy_and_motion": "Ti 94%"}, {"frequency_cm-1": 623, "symmetry": "E2g", "kinetic_energy_and_motion": "C 92%; stretches Ti–C"}, {"frequency_cm-1": 624, "symmetry": "E1g", "kinetic_energy_and_motion": "C 92%; stretches Ti–C"}, {"frequency_cm-1": 671, "symmetry": "A1g", "kinetic_energy_and_motion": "C 94%; stretches Ti–C"}], "optical_modes_by_where_symmetry_allows_them": {"Raman": "2A1g + 2E1g + 3E2g", "infrared": "3A2u + 3E1u", "neither Raman nor infrared": "3B1g + 3B2u + 3E2u"}}, "ground_state": {"method": "r²SCAN", "program": "dft", "energy_above_hull_meV_per_atom": 0, "magnetic_order": "none"}, "notes_on_the_results": {"notes": ["In r²SCAN the crystal has no gap, so any laser would be in resonance.", "A separate calculation of its harmonic spectrum, by frozen waves, found no imaginary mode at its own wavevectors."]}, "run_times": {"this_property": ["r²SCAN DFPT Γ-point phonons with their ground state (12 atoms, 768 k-points): 4.1 min on 16 vCPUs (AMD EPYC)."]}}